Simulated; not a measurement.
{"formula": "ScSb3Te6", "space_group": "R-3m", "property": "point defect", "of": {"defect": "Sc vacancy"}, "method": {"name": "HSE06 supercell at one k-point, with the atoms relaxed from where r²SCAN+rVV10 left them after a search in PBEsol, and corrected for its size, with r²SCAN+rVV10's changes of energy in a larger supercell of 120 atoms", "program": "VASP 6.6.1, with our DFT code for the band gap and the permittivities, and pydefect 0.10.1 for the correction", "known_error": "This sort of defect wasn't checked systematically, but donors' levels deeper than 0.1 eV were 0.3 eV from measured ones on average, and anion vacancies' 0.5 eV; those tests had no larger supercell and no relaxation in the hybrid."}, "notes": ["Charges from +3 to −3 were calculated, in a supercell of 60 atoms whose images lie 11.5 Å apart. There, at one mean-value k-point, away from Γ, VASP relaxed 29 defect structures with PBEsol, and then, with r²SCAN+rVV10, the best at each charge that the defect held. A relaxation stops, often at its first step in the second functional, once it is predicted to gain under 4 meV more in the first or 8 meV in the second, and that gain is counted. One that runs out of steps may have up to 50 meV left. The size correction (after Kumagai and Oba) uses a static permittivity of 17 to 76 by axis.", "VASP then relaxed the perfect cell and six of the defect's structures in HSE06, on the same lattice but without dispersion forces. The perfect cell's atoms moved by up to 0.07 Å, which gained 0.12 eV, and the defect's structures were given the same moves beforehand. The valence-band top is the perfect cell's highest level, moved by r²SCAN's step from its k-point to the true top. The gap of 1.02 eV is HSE06's by our DFT code on r²SCAN's structure, plus the 0.04 eV by which relaxing widened it at the cell's k-point. These values leave out spin–orbit coupling, which narrows the ground state's gap by 0.08 eV.", "Only the nearest neighbours are listed, so longer bonds may be left out.", "The remaining notes are on the crystal's structure and ground state.", "Without spin–orbit coupling, a narrow gap in r²SCAN+rVV10 of a compound of Sb, Te, Hg or Tl can be too wide as well as too narrow."], "caution": "Some of these results are doubtful; see the notes after them.", "structure": {"cell": {"a": 8.486, "c": 31.159}, "sites": [["Sc", "6c", 0, 0, 0.3897], ["Sb", "18h", 0.166, 0.834, 0.9348], ["Te", "3a", 0, 0, 0], ["Te", "6c", 0, 0, 0.2133], ["Te", "9e", 0.5, 0, 0], ["Te", "18h", 0.1575, 0.8425, 0.5524]], "relaxed_in": "r²SCAN+rVV10", "starting_structure": "an ordered model of a disordered alloy, made by putting other elements into a structure from the Materials Project or the Crystallography Open Database and relaxing it with the learned potential PET-OMat"}, "values": {"host_band_gap_eV": 1.02, "stable_charges": [1, -3], "further_charges_may_be_stable": true, "transition_levels": [{"charges": "+1/-3", "above_valence_band_eV": 0.32, "below_conduction_band_eV": 0.7}]}, "ground_state": {"method": "r²SCAN+rVV10", "program": "our DFT code", "energy_above_hull_meV_per_atom": 8, "magnetic_order": "none"}, "notes_on_the_results": {"notes": ["A carrier is widely spread in the hybrid. In so small a cell its exchange with itself and the size correction then make its level too deep, so that isn't settled.", "A charge of +2 isn't counted, since its last carriers are probably the band's own, which only so small a cell holds near the defect.", "A hybrid can put a charge's structures and spins in another order than r²SCAN+rVV10 does, and tends to favour bonds between anions. So any other one that r²SCAN+rVV10 had relaxed was to be repeated too, if by r²SCAN+rVV10's differences of energy it would come within 0.5 eV of being stable in HSE06, or within 0.8 eV where it has more such bonds than r²SCAN+rVV10's choice. That added one relaxation, at a charge of −1, but that changes none of the stable states. These states were compared only in the first supercell.", "With r²SCAN+rVV10, VASP also relaxed the states that are stable or nearly so in a larger supercell, of 120 atoms whose images lie 16.6 Å apart, and corrected them likewise. That changed their energies by +0.15 eV at +3, +0.10 eV at +2, +0.06 eV at +1, +0.07 eV at 0, +0.13 eV at −1 and +0.26 eV at −3. HSE06 wasn't run in that cell, and its energies at those charges are given the same changes.", "As the Fermi level rises through the gap, the defect's charge seems to go from +2 to +1, then −3. (+1/−3) lies 0.32 eV above the valence-band top and 0.70 eV below the conduction-band bottom.", "Counting from the valence-band top, the study from r²SCAN+rVV10's energies, in HSE06's gap of 0.98 eV on r²SCAN's structure, has (+1/−3) at 0.22 eV.", "At a charge of −3, its 6 nearest Te (at first 2.93 to 3.00 Å away) move about 0.15 Å outwards. At a charge of +1, one Te atom nearby moves 2.5 Å, into the empty site, and then has 2 Te at 2.77 to 2.80 Å. At a charge of +2, with one unpaired electron, one Te atom nearby moves 2.6 Å, into the empty site, and then has 2 Te at 2.76 Å.", "At a charge of −1 it can rearrange, but the best such structure that was found misses being stable by 0.51 eV where it comes nearest: its 6 nearest Te (at first 2.93 to 3.00 Å away) move by up to 0.3 Å outwards and 0.5 Å inwards, and two Te have formed a bond of 2.77 Å.", "The defect's own relaxation in HSE06 gained 0.07 eV at +3, 0.07 eV at +2, 0.08 eV at +1, 0.07 eV at 0, 0.17 eV at −1 and 0.02 eV at −3. At a charge of +2 a carrier has a wide orbital, which in so small a cell gains up to 0.07 eV too much by exchange with itself, so it may be bound that much less.", "At a charge of −1 or above, the vacancy's holes can bond the anions around it in many ways. So further starting structures brought those anions together, or moved one towards the empty site. The most promising new structures, if any, were also relaxed in r²SCAN+rVV10, and count where it finds them clearly lower. A still lower one isn't ruled out. That near the valence-band top, and at so high a charge, (+2/+1) may not lie in the gap at all, given the error of the correction for the cell's size.", "Separate calculations, on this crystal or similar ones, suggest that, at a charge of +3, +2 or +1, the vacancy may have a lower structure than this search found. So the values that this is estimated to change most aren't given, and others may be off by some tenths of an eV. The other values and notes are for the structures that were found, which may persist behind a barrier that wasn't calculated."]}, "run_times": {"this_property": ["Our DFT code, r²SCAN single point (20 atoms, 16 k-points): 10 s on 4 vCPUs (AMD EPYC).", "Our DFT code, r²SCAN single point (20 atoms, 108 k-points): 12 s on 16 vCPUs (AMD EPYC).", "Our DFT code, r²SCAN single point with band energies, 2 runs (20 atoms, 49 k-points): 12 s (bands at 19 k-points) and 15 s (bands at 39 k-points) on 16 vCPUs (AMD EPYC).", "Our DFT code, r²SCAN single point with band energies (20 atoms, 36 k-points, bands at 4 k-points): 14 s on 4 vCPUs (AMD EPYC).", "Our DFT code, HSE06 single point with band energies (20 atoms, 25 k-points, bands at 4 k-points): 2.4 min on 32 vCPUs (AMD EPYC).", "Our DFT code, r²SCAN DFPT Γ-point phonons, permittivity and Born charges with their ground state (20 atoms, 49 k-points, 196-point k-mesh for the density and further k-points of its own for the field's response): 9.3 min on 16 vCPUs (AMD EPYC).", "pydefect, finite-size charge corrections, 44 runs: 2 to 3 s each on 4 vCPUs, summing to 1.7 min.", "Its runs, timed or not, include those on the perfect crystal, and the semilocal search for the defect's structures."]}}